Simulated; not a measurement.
{"formula": "Rh3InSnS2", "space_group": "R-3m", "property": "Bader charges", "method": {"name": "r²SCAN, with Bader's analysis of the density", "program": "our DFT code", "known_error": "In our tests on over 100 crystals, our DFT code's and VASP's mean charges of an element differed by 0.01 e in the median, and by about 0.3 e at most, in perchlorates, where our DFT code's match a calculation with all the electrons."}, "notes": ["A Bader charge is not an oxidation state: in a salt it's usually smaller, and in an alloy it also counts how the atoms share the space.", "Our own script averages the atoms' charges, and gives any maximum of the density on a bond between two like atoms of a non-metal or metalloid to those atoms.", "The values leave out spin–orbit coupling.", "The remaining notes are on the crystal's structure and ground state.", "The ground state's two gaps alone don't show whether spin–orbit coupling has inverted the bands.", "With spin–orbit coupling a gap in r²SCAN is usually too narrow, unless the bands are inverted, so it needn't be nearer the real one than the gap without."], "caution": "The crystal's structure or ground state is in some doubt; see the notes after the results.", "values": {"mean_charges_e": {"Rh": -0.17, "In": 0.87, "Sn": 0.86, "S": -0.6}, "mean_basin_volumes_Å3": {"Rh": 16.5, "In": 17.7, "Sn": 18.6, "S": 19.3}}, "structure": {"cell": {"a": 5.614, "c": 13.685}, "sites": [["Rh", "9d", 0.5, 0, 0.5], ["In", "3a", 0, 0, 0], ["Sn", "3b", 0, 0, 0.5], ["S", "6c", 0, 0, 0.2856]], "relaxed_in": "r²SCAN", "starting_structure": "a calculated one from the Open Quantum Materials Database"}, "ground_state": {"method": "r²SCAN", "program": "our DFT code", "energy_above_hull_meV_per_atom": 0, "magnetic_order": "none"}, "notes_on_the_results": {"notes": ["The remaining notes are on the crystal's structure and ground state.", "In r²SCAN, a gap as narrow as this crystal's is often half the real one, or less."]}, "run_times": {"this_property": ["Our DFT code, r²SCAN single point with Bader charges (7 atoms, 7×7×7 k-mesh): 13 s on 4 vCPUs (AMD EPYC)."]}}